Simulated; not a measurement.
{"formula": "Ti8NiAu3", "space_group": "P4/mmm", "property": "relaxed structure and formation energy", "method": {"name": "r²SCAN", "program": "our DFT code", "known_error": "On magnetic metals in our tests, it missed measured formation enthalpies by 0.08 eV per atom and volumes by 2% on average. Its competing phases and elements may have used any of our builds. Put on one zero, their energies agreed within 0.13 meV per atom in nine of ten, but about one magnetic run in fifty ended in another state."}, "notes": ["A learned potential took the relaxation's first steps, and DFT finished it. No distortion of lower symmetry was looked for, except any that an order of spins or orbitals brings, so the crystal may be unstable against one.", "The values with spin–orbit coupling rest on a further run, with no atom moved and the spins started along c. All the others leave it out. In our tests on six compounds, our DFT code and VASP differed by 0.01 eV per atom on average in the coupling's effect on the formation energy.", "The hull is built from a list of measured and predicted phases of these elements, in the same method. Most of those were relaxed by a learned potential and then loosely by DFT, which in a few left the potential's cell as it was.", "In our tests the cohesive energies of 22 transition metals missed by 0.4 eV per atom on average, and a compound carries its elements' errors in proportion.", "The states at the Fermi level are averaged over about 0.1 eV.", "A label such as Ti1 counts that element's sites, in the structure's order.", "The formation energy is relative to ω-Ti (lower in r²SCAN than its usual form), ferromagnetic fcc Ni and fcc Au.", "Our list of phases has no other structure of this formula, so none was compared."], "caution": "Some of these results are doubtful; see the notes after them.", "values": {"formation_energy_eV_per_atom": -0.347, "energy_above_hull_meV_per_atom": 61, "cohesive_energy_eV_per_atom": 4.71, "band_gap_eV": 0.0, "states_at_fermi_level_per_eV_per_atom": 0.49, "unenhanced_sommerfeld_coefficient_mJ_per_K2_per_mol_of_atoms": 1.15, "density_g_per_cm3": 8.74, "volume_Å3_per_atom": 16.35, "magnetic_order": "antiferromagnetic", "kind_of_order_is_decided_in_this_method": true, "net_moment_μB_per_formula_unit": 0.0, "formation_energy_with_spin_orbit_eV_per_atom": -0.364, "band_gap_with_spin_orbit_eV": 0.0, "states_at_fermi_level_with_spin_orbit_per_eV_per_atom": 0.49, "dimensions_of_bonding": 3, "is_polar": false, "nearest_neighbours_Å": {"Ti–Ni": 2.61, "Ti–Ti": 2.8, "Ti–Au": 2.84}, "neighbours": {"Ti1, Ti2 and Ti4": "8 Ti at 2.80 to 3.01 Å and 4 Au at 2.84 to 2.85 Å", "Ti3": "4 Ni at 2.61 Å and 9 Ti (4 at 2.80, 4 at 3.01 and 1 at 3.02 Å)", "Ni": "8 Ti at 2.61 Å and 4 Ni at 3.01 Å", "Au1 and Au2": "8 Ti at 2.84 to 2.85 Å and 4 Au at 3.01 Å [cuboctahedron]"}, "lowest_mixture_of_other_formulas": [{"formula": "Ti3Au", "space_group": "Pm-3n", "share_of_atoms": 0.75, "formation_energy_eV_per_atom": -0.387, "structure_is_from": "the Materials Project"}, {"formula": "Ti2Ni2Au", "space_group": "P4/mbm", "share_of_atoms": 0.208, "formation_energy_eV_per_atom": -0.473, "structure_is_from": "Alexandria"}, {"formula": "TiAu", "space_group": "Pmma", "share_of_atoms": 0.042, "formation_energy_eV_per_atom": -0.478, "structure_is_from": "the Materials Project"}], "energy_above_that_mixture_meV_per_atom": 61}, "structure": {"cell": {"a": 3.006, "c": 21.714}, "sites": [["Ti", "2g", 0, 0, 0.1536], ["Ti", "2g", 0, 0, 0.3279], ["Ti", "2h", 0.5, 0.5, 0.0696], ["Ti", "2h", 0.5, 0.5, 0.413], ["Ni", "1a", 0, 0, 0], ["Au", "1b", 0, 0, 0.5], ["Au", "2h", 0.5, 0.5, 0.241]], "relaxed_in": "r²SCAN", "before_relaxation": {"source": "a guess, made by putting other elements into another crystal's structure, and relaxing or resizing it with learned potentials", "space_group": "P4/mmm", "cell": {"a": 3.023, "c": 21.524}, "sites": [["Ti", "2g", 0, 0, 0.1541], ["Ti", "2g", 0, 0, 0.329], ["Ti", "2h", 0.5, 0.5, 0.0705], ["Ti", "2h", 0.5, 0.5, 0.4127], ["Ni", "1a", 0, 0, 0], ["Au", "1b", 0, 0, 0.5], ["Au", "2h", 0.5, 0.5, 0.2421]]}}, "notes_on_the_results": {"notes": ["The relaxed crystal is itself among the listed phases, one built by analogy with a form of Ti₈NiCu₃.", "Only some starts reach its moments, and DFT often gives such a metal moments that the real one lacks, so this one's may not be real."]}, "run_times": {"relaxation_and_ground_state": ["The learned potential PET-OMat, first guess at the structure, which DFT may not use (12 atoms): 10 s on 4 vCPUs (AMD EPYC).", "Our DFT code, r²SCAN single point, 9 runs (12 atoms): from 12 s (200 k-points, light settings) to 39 s (512 k-points) on 4 vCPUs, summing to 3.3 min.", "Our DFT code, r²SCAN single point, 7 runs (spin-polarised): from 14 s (24 atoms, 81 k-points, light settings) to 1.7 min (48 atoms, 64 k-points, light settings) on 16 vCPUs (AMD EPYC), summing to 4.5 min.", "Our DFT code, r²SCAN relaxation (12 atoms, 196 k-points, 5 steps): 14 s on 16 vCPUs (Intel Xeon).", "Our DFT code, r²SCAN single point with band energies (24 atoms, 256 k-points, bands at 70 k-points, spin-polarised): 1.9 min on 16 vCPUs (Intel Xeon).", "Our DFT code, r²SCAN single point with density of states (24 atoms, 50 k-points, 400-point k-mesh for the density of states, spin-polarised): 33 s on 16 vCPUs (AMD EPYC).", "Our DFT code, r²SCAN+SOC single point with density of states (24 atoms, 50 k-points, 400-point k-mesh for the density of states): 2.3 min on 16 vCPUs (AMD EPYC).", "Together these used 2.7 vCPU-hours."]}}